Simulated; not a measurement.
{"formula": "Ta2PtSe4S2", "space_group": "C2/m", "property": "optical response and colour of a metal", "method": {"name": "r²SCAN+rVV10", "program": "dft", "known_error": "In our tests on 21 metals, its reflectance near 633 nm missed the measured one by 4 percentage points in the median, but by 19 to 28 in copper, TiN and AuAl₂, and in an earlier test by 38 in VN."}, "notes": ["The spectrum is that of independent particles, without local fields or spin–orbit coupling. The free electrons' damping isn't calculated, but taken as 0.1 eV. The transitions between bands are smeared by 0.1 eV, and their lifetimes, which would smooth peaks and dips, are left out.", "A reflectance is a flat surface's at normal incidence, and the colour is that of its mirror reflection in daylight. They and ε are means over polarisations. The film is free-standing and has that mean ε, and the sunlight is AM1.5G. The sphere is far smaller than the wavelength, and a value for a range is a mean over photon energy.", "The lowest plasmon is taken as the first energy at which ε₁ rises through zero with an ε₂ under 2, or under 5 if that zero is sharp. The strongest peak of energy loss can lie far higher. Over 8 eV ε₁ often grazes zero, so the plasmon can be many eV wide, and another zero could have counted. Its energy hasn't been tested against measurement."], "caution": "Some of these results are doubtful; see the notes after them.", "structure": {"cell": {"a": 12.453, "b": 3.349, "c": 10.565, "beta": 118.53}, "sites": [["Pt", "2a", 0, 0, 0], ["Ta", "4i", 0.3193, 0, 0.7112], ["Se", "4i", 0.2247, 0, 0.1302], ["Se", "4i", 0.3452, 0, 0.4672], ["S", "4i", 0.0158, 0, 0.2296]], "relaxed_in": "r²SCAN+rVV10", "starting_structure": "a calculated one from the Open Quantum Materials Database"}, "values": {"unscreened_plasma_energy_of_free_electrons_eV": 2.26, "least_unscreened_plasma_energy_over_polarisations_eV": 0.19, "polarisation_of_plasmon_and_onset": "in the direction in which the crystal conducts best", "lowest_plasmon_eV": 21.37, "interband_onset_eV": null, "reflectance_percent": {"450 nm": 33, "550 nm": 32, "633 nm": 33, "650 nm": 33}, "permittivity_at_633_nm": {"ε1": 10, "ε2": 6.8}, "interband_ε2": {"0.5 eV": 3.9, "0.75 eV": 5.1, "1 eV": 3.3, "1.25 eV": 3.2, "1.5 eV": 3.7, "2 eV": 6.5, "3 eV": 8.8, "5 eV": 11}, "colour_CIELAB": {"L*": 64, "a*": 2, "b*": -1, "C*": 2}, "sunlight_absorbed_by_an_opaque_piece_percent": 65, "daylight_through_a_10_nm_film_percent": 47, "width_of_hyperbolic_range_eV": 0.71, "absorption_of_a_small_sphere_in_water_um2_per_um3": {"400 to 700 nm": 7.7, "700 to 1350 nm": 5.2}, "mean_interband_ε2_from_800_to_2500_nm": 3.9}, "ground_state": {"method": "r²SCAN+rVV10", "program": "dft", "energy_above_hull_meV_per_atom": 26, "magnetic_order": "none"}, "notes_on_the_results": {"notes": ["The free electrons' plasma energy is 2.26 eV (3.8 along b, 0.8 nearly perpendicular to the ab plane and 0.2 at 6° from a). The plasmon is given for light polarised in the direction in which the crystal conducts best. That polarisation's ε₁ first rises through zero at 1.24 eV, but with an ε₂ of 4.4 that is too damped to count as a plasmon. With such a loss a zero counts only if its width is under a fifth of its energy, and this one's width is 0.40 eV. The lowest zero that is sharp, or has little loss, is the plasmon at 21.37 eV.", "Up to 8 eV, the mean ε₂ of the transitions between bands has local peaks of 11 at 3.3 eV and 11 at 5.0 eV. For light polarised in the direction in which the crystal conducts best, the ε₂ of the transitions between bands is already over 1 at 0.3 eV, the lowest energy that is looked at, so no onset is given. A clear window, in which it stays under 1 just above the plasmon, is looked for only where the plasmon lies under 5 eV.", "At 633 nm, depending on the polarisation, the reflectance runs from 30 to 38%, a contrast of 8 points.", "Between 0.5 and 5 eV, a small sphere of it in water absorbs with its most prominent peak at 1.14 eV, where its cross-section for each volume is 8.6 μm² per μm³ and ε is −2.4 + 4.9i for the polarisation that absorbs most. By 5 eV that cross-section has risen further, to 34. The sphere's plasmon needs ε₁ near −3.5 and a small ε₂.", "From 0.3 eV, the lowest energy that is looked at, to 1.01 eV the crystal is hyperbolic: ε₁ is negative for one polarisation and positive for another, and in both larger in size than ε₂. The loss matters least at 0.40 eV, where ε is −72 + 30i along b and 9.9 + 0.55i at 17° from a. Its upper end is set by the negative ε₁, and just beyond it ε is −6.2 + 6.3i along b.", "Local fields would change ε most for light polarised perpendicular to its layers. Its free electrons move almost only along one direction. Such a metal often opens a gap by a Peierls distortion, which needs a larger cell or less symmetry than the relaxation allows."]}, "run_times": {"this_property": ["r²SCAN+rVV10 single point with independent-particle optics (9 atoms, 400 k-points, 132 bands, k·p interpolation between the k-points): 39 s on 16 vCPUs (AMD EPYC)."]}}